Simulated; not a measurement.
{"material": "amorphous SiO₂/largely crystalline HfO₂ with an oxide layer of 50% Ac and 50% Tl, at 3.6×10¹⁴ cations/cm²", "family": "thinner and thicker dipole layers between amorphous silica and largely crystalline hafnia", "design": {"dopant": "Ac", "codopant": "Tl", "share": 50, "cations": 4}, "added_cations_1e14_per_cm2": {"Ac": 1.81, "Tl": 1.81}, "method": "Learned potentials made this structure. NEP89 quenched the two films, and PET-MAD relaxed them, and then, with every mass set to 25 u, melted the middle of the stack at 5000 K, held it at 3200 K for 4.5 ps, cooled it to 1400 K in 9 ps and then to 100 K, and relaxed it. r²SCAN at 500 eV (PAW, Γ point, dipole correction) then relaxed it for up to 12 steps, towards 0.12 eV/Å. Atoms tagged 0 stayed where the potentials put them, and those tagged 2 moved as one body. The undoped stacks' and crystalline oxides' values were calculated beforehand in the DFT code, with the same PAW files. A threshold shift is the vacuum step of a blank, which is the same stack with a layer of HfO₂, less this stack's. The blank's layer has as many cations as this one. What HSE06 adds to the blank is taken from a blank with eight. No cell was tested for whether bonds still join the silica to the hafnia.", "check_against_measurements": "At this dose the method failed its check. With La, Al and Y, mean shifts from the blank were 0.165 V off, where predicting no shift gives 0.166, though the three came out in the measured order. From the stack with no layer, which wasn't the check's zero, they were 0.05 V off. The measured values were interpolated or scaled from other doses, and the other elements and quantities are unchecked at this one. No measured shift was compared for Ac. No measured shift was compared for Tl.", "limits": "There is no silicon channel, gate metal or fixed charge, and the layer was put at the interface by hand. The potentials have no explicit long-range electrostatics. PET-MAD's energies favour large dipoles more than r²SCAN's do, so it probably exaggerates differences between layers. The slab's free faces can set its gap. The melt's height is fixed by an assumed volume for each oxide, which the added thickness mostly repeats.", "note": "This is one small glass. Its step scatters from glass to glass by 0.6 to 1.2 V, depending on the layer, so only the mean of many is a prediction. A state's shares are as the DFT code divides it among the atoms, and another division would give other shares.", "zero_of_the_shifts": "The blank only adds HfO₂ to HfO₂, which should shift nothing, yet its vacuum step lies 0.21 ± 0.05 V from that of the stack with no layer, for an unknown cause. So the zero of these shifts is unsure by about that much, and those from the blank were mostly more negative than the measured ones.", "threshold_shift_of_all_cells_V": {"mean": -0.551, "standard_error": 0.073, "cells": 127, "mean_from_the_stack_with_no_layer": -0.332}, "r2SCAN": {"vacuum_step_hafnia_less_silica_eV": -0.635, "slab_gap_eV": 4.178, "highest_filled_state_shares": {"Si": 0.01, "O": 0.78, "Hf": 0.03, "Ac": 0.01, "Tl": 0.17}, "lowest_empty_state_shares": {"Si": 0.03, "O": 0.42, "Hf": 0.11, "Ac": 0.05, "Tl": 0.4}, "threshold_shift_V": -0.053, "largest_force_left_eV_per_angstrom": 0.727, "dopants": {"Ac": {"effective_coordination_number": 4.55, "oxygen_bond_angstrom": 2.497, "share_of_its_oxygens_on_Si": 0.6, "share_of_its_oxygens_on_Hf": 0.6}, "Tl": {"effective_coordination_number": 4.13, "oxygen_bond_angstrom": 2.732, "share_of_its_oxygens_on_Si": 0.6, "share_of_its_oxygens_on_Hf": 0.6}}, "Si_O_Si_bridges": 45, "oxygens_on_one_Si": 7, "O_O_bonds": 0}, "structure_from_the_learned_potentials": {"cell_angstrom": [10.5, 10.5, 28.0], "elements": "Si O O O O O O O O O Si O Si O O Si Si Si O O O O Si O O O O O Si O O Si O O O Si Si O O O O O O O O Si O Si O O Si Si Si O Si Si Si Si O O Si O O Si O O O Si O O Si O O O Hf Hf Hf O O Hf Hf O O O O Hf O O O Hf O O Hf O O O Hf O O Hf Hf Hf O Hf O O O O Hf O Hf O O O Hf Hf O O O O Hf O Hf O Hf O O O O Hf O O O O O O O Hf O O O O Hf Hf O Ac Tl O Tl O Ac O", "tags": "10111111100010110000100100100100111111000100100010111111100011001100011121121111111122221112121212122121122122222111212221212212122211211121122211111111", "positions_angstrom": [[7.573, 4.186, 12.827], [1.604, 3.578, 8.66], [8.89, 1.742, 9.591], [1.647, 1.858, 11.032], [7.916, 5.593, 12.107], [8.018, 9.775, 9.956], [7.087, 0.101, 12.409], [7.758, 3.023, 11.665], [5.408, 9.424, 10.628], [5.848, 6.997, 9.023], [1.526, 3.075, 7.127], [8.261, 9.441, 5.396], [9.093, 2.406, 11.022], [1.726, 1.472, 7.062], [9.902, 7.28, 11.988], [0.838, 7.941, 11.655], [8.939, 3.014, 6.042], [4.393, 4.19, 7.069], [9.164, 0.213, 7.519], [5.529, 4.785, 6.011], [2.816, 9.946, 10.148], [5.599, 0.946, 6.224], [9.341, 0.075, 5.901], [0.951, 9.536, 12.199], [7.541, 5.536, 7.58], [2.897, 3.779, 6.463], [3.448, 4.873, 13.285], [0.413, 10.182, 5.639], [8.28, 0.438, 8.839], [2.007, 6.886, 12.204], [4.138, 5.215, 8.302], [7.196, 8.347, 6.028], [10.224, 3.568, 10.727], [7.371, 8.101, 11.812], [0.32, 10.498, 9.953], [0.797, 0.825, 15.312], [1.42, 9.426, 9.453], [6.027, 4.2, 13.331], [1.435, 9.415, 7.879], [3.192, 10.084, 5.991], [8.231, 4.339, 5.339], [9.837, 1.306, 12.05], [5.116, 2.912, 7.765], [6.744, 0.899, 8.554], [8.396, 6.762, 9.78], [7.1, 5.345, 6.021], [7.702, 2.66, 7.066], [7.386, 6.855, 8.524], [3.607, 7.807, 9.202], [7.171, 6.848, 5.34], [1.285, 3.305, 10.286], [4.404, 6.408, 9.343], [0.669, 0.545, 11.455], [8.654, 3.845, 13.942], [4.198, 9.301, 9.578], [8.402, 6.938, 11.401], [6.955, 9.566, 11.212], [1.708, 10.411, 6.623], [7.702, 8.119, 7.558], [9.097, 1.572, 5.25], [4.764, 4.506, 14.326], [4.874, 5.811, 15.251], [4.488, 10.1, 8.22], [6.295, 1.896, 7.363], [1.001, 7.981, 10.047], [1.785, 1.085, 14.108], [5.653, 8.899, 6.046], [4.717, 10.113, 6.611], [10.487, 3.394, 6.553], [2.054, 4.454, 11.135], [2.969, 5.563, 11.878], [4.196, 5.914, 10.884], [4.627, 6.086, 22.75], [1.102, 6.07, 19.04], [5.256, 6.25, 17.187], [6.066, 9.589, 21.223], [10.236, 2.672, 17.505], [3.606, 2.761, 18.447], [1.228, 7.9, 17.179], [7.752, 0.876, 18.672], [2.598, 7.838, 18.607], [6.734, 1.216, 16.888], [6.279, 2.536, 19.067], [8.814, 2.669, 18.96], [2.185, 6.088, 22.698], [0.815, 2.588, 21.218], [9.877, 9.587, 22.749], [4.951, 0.838, 20.932], [3.612, 5.892, 18.384], [5.222, 2.53, 17.177], [9.208, 7.868, 17.072], [10.2, 7.838, 20.935], [5.223, 9.551, 17.165], [4.952, 7.837, 20.936], [3.643, 9.579, 18.85], [10.201, 4.338, 20.934], [10.316, 9.525, 17.48], [2.185, 2.588, 22.691], [3.971, 7.941, 16.991], [8.731, 4.336, 22.326], [6.068, 2.587, 21.228], [7.676, 4.389, 18.627], [9.877, 6.087, 22.749], [7.803, 7.816, 18.649], [6.32, 6.119, 19.086], [4.951, 4.336, 20.935], [2.227, 0.835, 20.736], [9.277, 0.831, 17.3], [0.816, 6.088, 21.223], [2.185, 9.591, 22.696], [3.479, 4.335, 22.324], [7.436, 2.59, 22.705], [7.479, 4.333, 20.742], [6.208, 4.373, 17.173], [2.349, 4.33, 18.661], [10.355, 6.134, 17.261], [7.479, 0.843, 20.742], [1.099, 2.516, 19.061], [7.478, 7.837, 20.742], [4.626, 9.587, 22.747], [3.479, 0.836, 22.321], [10.31, 10.013, 15.291], [6.065, 6.086, 21.225], [0.279, 6.092, 15.298], [3.48, 7.836, 22.325], [7.436, 9.591, 22.696], [6.526, 7.788, 17.092], [2.229, 4.339, 20.737], [8.879, 9.55, 18.952], [8.73, 7.837, 22.325], [9.879, 2.586, 22.746], [10.2, 0.837, 20.931], [6.356, 9.7, 18.926], [10.376, 2.197, 15.437], [4.626, 2.585, 22.75], [4.096, 0.771, 17.033], [5.907, 9.783, 15.31], [2.628, 0.793, 18.561], [7.436, 6.088, 22.698], [8.857, 6.078, 18.821], [1.218, 4.214, 17.028], [2.228, 7.837, 20.741], [0.816, 9.588, 21.222], [8.731, 0.837, 22.326], [1.132, 9.668, 19.062], [0.442, 4.172, 14.206], [4.152, 0.852, 13.703], [9.156, 4.341, 17.074], [2.256, 7.947, 14.907], [4.526, 3.189, 15.262], [7.82, 0.308, 14.66], [1.371, 0.707, 16.9]]}, "structure_after_r2SCAN": {"cell_angstrom": [10.5, 10.5, 28.0], "elements": "Si O O O O O O O O O Si O Si O O Si Si Si O O O O Si O O O O O Si O O Si O O O Si Si O O O O O O O O Si O Si O O Si Si Si O Si Si Si Si O O Si O O Si O O O Si O O Si O O O Hf Hf Hf O O Hf Hf O O O O Hf O O O Hf O O Hf O O O Hf O O Hf Hf Hf O Hf O O O O Hf O Hf O O O Hf Hf O O O O Hf O Hf O Hf O O O O Hf O O O O O O O Hf O O O O Hf Hf O Ac Tl O Tl O Ac O", "tags": "10111111100010110000100100100100111111000100100010111111100011001100011121121111111122221112121212122121122122222111212221212212122211211121122211111111", "positions_angstrom": [[7.353, 4.182, 12.623], [1.604, 3.578, 8.66], [8.899, 1.756, 9.516], [1.666, 2.134, 11.033], [8.092, 5.612, 12.256], [8.044, 9.705, 9.868], [7.03, 0.292, 12.096], [7.637, 3.176, 11.354], [5.398, 9.337, 10.571], [5.848, 6.997, 9.023], [1.526, 3.075, 7.127], [8.261, 9.441, 5.396], [9.049, 2.503, 10.902], [1.726, 1.472, 7.062], [9.887, 7.258, 11.935], [0.737, 8.091, 11.596], [8.939, 3.014, 6.042], [4.393, 4.19, 7.069], [9.164, 0.213, 7.519], [5.529, 4.785, 6.011], [2.833, 9.942, 10.177], [5.599, 0.946, 6.224], [9.341, 0.075, 5.901], [0.783, 9.586, 12.207], [7.541, 5.536, 7.58], [2.897, 3.779, 6.463], [3.265, 5.073, 13.141], [0.413, 10.182, 5.639], [8.28, 0.438, 8.839], [1.963, 7.098, 12.102], [4.138, 5.215, 8.302], [7.196, 8.347, 6.028], [10.121, 3.708, 10.608], [7.363, 8.142, 11.797], [0.464, 10.761, 10.087], [0.923, 1.258, 14.721], [1.377, 9.604, 9.478], [5.8, 4.496, 12.854], [1.435, 9.415, 7.879], [3.192, 10.084, 5.991], [8.231, 4.339, 5.339], [9.764, 1.51, 12.023], [5.116, 2.912, 7.765], [6.744, 0.899, 8.554], [8.349, 6.701, 9.806], [7.1, 5.345, 6.021], [7.702, 2.66, 7.066], [7.386, 6.855, 8.524], [3.572, 7.816, 9.092], [7.171, 6.848, 5.34], [1.215, 3.461, 10.252], [4.384, 6.444, 9.286], [0.79, 0.792, 11.705], [8.154, 3.526, 13.838], [4.164, 9.28, 9.55], [8.375, 6.966, 11.406], [6.943, 9.572, 11.102], [1.708, 10.411, 6.623], [7.702, 8.119, 7.558], [9.097, 1.572, 5.25], [4.68, 4.877, 13.992], [4.914, 6.257, 14.762], [4.488, 10.1, 8.22], [6.295, 1.896, 7.363], [0.842, 8.162, 9.99], [1.635, 1.076, 13.249], [5.653, 8.899, 6.046], [4.717, 10.113, 6.611], [10.487, 3.394, 6.553], [1.817, 4.773, 11.002], [2.845, 5.76, 11.744], [4.139, 6.001, 10.824], [4.836, 6.691, 22.206], [1.326, 6.69, 18.529], [5.447, 6.828, 16.643], [6.274, 10.194, 20.679], [10.45, 3.32, 16.916], [3.802, 3.358, 17.999], [1.426, 8.481, 16.642], [8.011, 1.465, 18.158], [2.793, 8.397, 18.071], [6.876, 1.629, 16.469], [6.524, 3.144, 18.56], [9.038, 3.312, 18.382], [2.394, 6.693, 22.154], [1.024, 3.194, 20.674], [10.086, 10.193, 22.205], [5.16, 1.444, 20.388], [3.822, 6.458, 17.849], [5.41, 3.064, 16.773], [9.386, 8.459, 16.568], [10.408, 8.444, 20.391], [5.396, 10.152, 16.68], [5.161, 8.442, 20.392], [3.826, 10.142, 18.342], [10.41, 4.944, 20.39], [10.513, 10.096, 16.928], [2.394, 3.194, 22.147], [4.168, 8.506, 16.49], [8.94, 4.942, 21.782], [6.277, 3.193, 20.684], [7.876, 4.988, 18.064], [10.086, 6.693, 22.205], [7.979, 8.419, 18.102], [6.523, 6.733, 18.527], [5.16, 4.942, 20.391], [2.435, 1.441, 20.192], [9.533, 1.476, 16.767], [1.025, 6.694, 20.679], [2.394, 10.197, 22.152], [3.688, 4.941, 21.78], [7.645, 3.196, 22.161], [7.688, 4.939, 20.198], [6.394, 4.942, 16.651], [2.556, 4.924, 18.132], [10.56, 6.744, 16.742], [7.687, 1.449, 20.198], [1.289, 3.084, 18.47], [7.687, 8.443, 20.198], [4.835, 10.192, 22.203], [3.688, 1.442, 21.777], [10.323, 10.554, 14.822], [6.274, 6.692, 20.681], [0.337, 6.766, 14.784], [3.689, 8.442, 21.781], [7.644, 10.197, 22.152], [6.715, 8.388, 16.522], [2.438, 4.945, 20.193], [9.086, 10.16, 18.401], [8.939, 8.443, 21.781], [10.088, 3.192, 22.202], [10.408, 1.443, 20.387], [6.576, 10.252, 18.447], [10.821, 2.775, 14.851], [4.835, 3.191, 22.206], [4.272, 1.361, 16.617], [5.812, 10.422, 14.767], [2.788, 1.35, 18.022], [7.645, 6.694, 22.154], [9.059, 6.65, 18.264], [1.371, 4.892, 16.54], [2.437, 8.443, 20.197], [1.025, 10.193, 20.678], [8.94, 1.443, 21.782], [1.318, 10.297, 18.516], [-0.017, 4.912, 13.648], [4.494, 1.104, 13.05], [9.323, 4.938, 16.402], [2.646, 8.603, 14.385], [4.585, 3.618, 14.982], [7.982, 0.911, 14.246], [1.674, 1.076, 16.196]]}, "run_times": ["melt and quench of 2 cells with the learned potential PET-MAD, 64 runs (152 atoms): 2,760 to 8,044 s each on 4 vCPUs (AMD EPYC).", "r²SCAN relaxation, 127 runs (152 atoms): 263 to 1,882 s each on 16 vCPUs (AMD EPYC, Intel Xeon).", "HSE06 single point, 4 runs (152 atoms): 665 to 1,235 s each on 16 vCPUs (AMD EPYC, Intel Xeon)."]}